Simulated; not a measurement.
{"material": "amorphous Ta₀.₈Mg₀.₂O₁.₆N₀.₄ on GaN", "family": "amorphous insulators on GaN and silicon carbide", "design": {"channel": "GaN", "host": "Ta", "guest": "Mg", "share": 0.2, "nitrogen": 0.2}, "what": "one periodic stack of amorphous Ta₀.₈Mg₀.₂O₁.₆N₀.₄ and GaN(0001), with two interfaces", "formula": "Ga120Mg7Ta28H18N136O62", "method": "Quenched from the melt with the learned potential PET-MAD, and partly relaxed in r²SCAN with the channel's inner planes held. The barriers use this stack's line-up, HSE06 edges for the channel, and dielectric-dependent PBE0 edges for the vibrating glass. The channel is two mirrored halves, whose backs are capped with hydrogen and face each other across a gap.", "check_against_measurements": {"summary": "Barriers for holes were compared with 18 photoemission values from three groups, mostly of simple oxides on GaN. A change of insulator within one group's values was 0.63 eV off, against 1.03 eV for predicting no change, but among the metal oxides alone it was hardly better than predicting no change. Barriers for electrons failed the same check (1.6 eV off, no better than no change), and oxynitrides, the interface's own dipole and the other properties are unchecked.", "properties": {"barrier for holes": {"bar": "missed, with an error in a change of 0.63 eV, where 0.5 was allowed and predicting no change gives 1.03", "least_change_taken_as_resolved": "0.65 eV"}}, "failed": {"barrier for electrons": "an error in a change of 1.63 eV, against a bar of 0.50 and 1.60 for predicting no change"}}, "known_limit": "Against 12 measured cases on GaN and SiC, ten of this method's conduction edges were within about 0.8 eV, as often high as low. MgO's was about 3 eV too low, and that of an oxide of Al and Ti 1.5 eV too high. So a change in the barrier for electrons between insulators was no better than predicting none.", "caveats": ["By our own rule, a cell is partly crystallised if its cations' strongest Bragg peak is over half a perfect crystal's. Glassy ones have 0.15 to 0.4 of it, and some lie between.", "The hybrid's gaps of these glasses can miss those of real films by about 2 eV either way. Silica's is 9.9 eV against a measured 8.9 (Afanas'ev and Stesmans, 2000), and MgO's barriers on GaN are 2.3 eV for holes and 0.1 for electrons, against a measured 1.2 and 2.8 (Supardan and colleagues, 2019)."], "against_photoemission": "This very pair wasn't compared. In the check's Ta₂O₅ on GaN, the insulator's conduction edge over the channel's valence edge is 0.78 eV above one group's measured value, and the barrier for holes is 0.44 eV above one group's measured value. Nitrogen moves the valence edge, and this design may miss by another amount.", "quench_ps": 13.8, "partly_crystallised": false, "strongest_bragg_peak_of_the_cations": 0.37, "barriers_ev": {"electrons": 0.907, "holes": 0.387}, "r2scan_gap_at_one_k_point_ev": 2.221, "largest_force_left_ev_angstrom": 0.06, "structure_from_learned_potential": {"lattice_angstrom": [[9.567, 5.524, 0.0], [-9.567, 5.524, 0.0], [0.0, 0.0, 46.733]], "sites_fractional": [["Ga", 0.9987, 0.5008, 0.5988], ["Ga", 0.1685, 0.8354, 0.5996], ["Ga", 0.0009, 0.0005, 0.6014], ["Ga", 0.1649, 0.3323, 0.6021], ["Ga", 0.3352, 0.6651, 0.5997], ["Ga", 0.3326, 0.1686, 0.6032], ["Ga", 0.5003, 0.4982, 0.6013], ["Ga", 0.6641, 0.8299, 0.599], ["Ga", 0.5046, 0.0021, 0.6005], ["Ga", 0.6688, 0.3372, 0.599], ["Ga", 0.8364, 0.6704, 0.6004], ["Ga", 0.832, 0.1641, 0.5993], ["N", 0.1688, 0.6681, 0.5873], ["N", 0.3373, 0.0041, 0.5879], ["N", 0.1665, 0.1675, 0.5876], ["N", 0.3319, 0.4959, 0.587], ["N", 0.4995, 0.8338, 0.5862], ["N", 0.4971, 0.3307, 0.587], ["N", 0.6653, 0.6638, 0.5862], ["N", 0.833, 0.9977, 0.5868], ["N", 0.6686, 0.1699, 0.5863], ["N", 0.8358, 0.5046, 0.5857], ["N", 0.0027, 0.8356, 0.5862], ["N", 0.9998, 0.3326, 0.5867], ["Ga", 0.1673, 0.6671, 0.5449], ["Ga", 0.3344, 0.0015, 0.5455], ["Ga", 0.1669, 0.1669, 0.5456], ["Ga", 0.3331, 0.4987, 0.5452], ["Ga", 0.5, 0.8335, 0.5446], ["Ga", 0.4988, 0.3327, 0.5452], ["Ga", 0.6663, 0.6657, 0.5448], ["Ga", 0.8338, 0.9995, 0.5449], ["Ga", 0.667, 0.1672, 0.5446], ["Ga", 0.8337, 0.501, 0.5444], ["Ga", 1.0, 0.8336, 0.5448], ["Ga", 0.0006, 0.333, 0.5449], ["N", 0.0, 0.5, 0.5311], ["N", 0.1667, 0.8333, 0.5311], ["N", 0.0, 0.0, 0.5311], ["N", 0.1667, 0.3333, 0.5311], ["N", 0.3333, 0.6667, 0.5311], ["N", 0.3333, 0.1667, 0.5311], ["N", 0.5, 0.5, 0.5311], ["N", 0.6667, 0.8333, 0.5311], ["N", 0.5, 0.0, 0.5311], ["N", 0.6667, 0.3333, 0.5311], ["N", 0.8333, 0.6667, 0.5311], ["N", 0.8333, 0.1667, 0.5311], ["Ga", 0.0, 0.5, 0.4892], ["Ga", 0.1667, 0.8333, 0.4892], ["Ga", 0.0, 0.0, 0.4892], ["Ga", 0.1667, 0.3333, 0.4892], ["Ga", 0.3333, 0.6667, 0.4892], ["Ga", 0.3333, 0.1667, 0.4892], ["Ga", 0.5, 0.5, 0.4892], ["Ga", 0.6667, 0.8333, 0.4892], ["Ga", 0.5, 0.0, 0.4892], ["Ga", 0.6667, 0.3333, 0.4892], ["Ga", 0.8333, 0.6667, 0.4892], ["Ga", 0.8333, 0.1667, 0.4892], ["N", 0.1667, 0.6667, 0.4755], ["N", 0.3333, 1.0, 0.4755], ["N", 0.1667, 0.1667, 0.4755], ["N", 0.3333, 0.5, 0.4755], ["N", 0.5, 0.8333, 0.4755], ["N", 0.5, 0.3333, 0.4755], ["N", 0.6667, 0.6667, 0.4755], ["N", 0.8333, 1.0, 0.4755], ["N", 0.6667, 0.1667, 0.4755], ["N", 0.8333, 0.5, 0.4755], ["N", 0.0, 0.8333, 0.4755], ["N", 1.0, 0.3333, 0.4755], ["Ga", 0.1667, 0.6667, 0.4337], ["Ga", 0.3333, 1.0, 0.4337], ["Ga", 0.1667, 0.1667, 0.4337], ["Ga", 0.3333, 0.5, 0.4337], ["Ga", 0.5, 0.8333, 0.4337], ["Ga", 0.5, 0.3333, 0.4337], ["Ga", 0.6667, 0.6667, 0.4337], ["Ga", 0.8333, 1.0, 0.4337], ["Ga", 0.6667, 0.1667, 0.4337], ["Ga", 0.8333, 0.5, 0.4337], ["Ga", 0.0, 0.8333, 0.4337], ["Ga", 1.0, 0.3333, 0.4337], ["N", 0.0, 0.5, 0.42], ["N", 0.1667, 0.8333, 0.42], ["N", 0.0, 0.0, 0.42], ["N", 0.1667, 0.3333, 0.42], ["N", 0.3333, 0.6667, 0.42], ["N", 0.3333, 0.1667, 0.42], ["N", 0.5, 0.5, 0.42], ["N", 0.6667, 0.8333, 0.42], ["N", 0.5, 0.0, 0.42], ["N", 0.6667, 0.3333, 0.42], ["N", 0.8333, 0.6667, 0.42], ["N", 0.8333, 0.1667, 0.42], ["Ga", 0.0, 0.5, 0.3781], ["Ga", 0.1667, 0.8333, 0.3781], ["Ga", 0.0, 0.0, 0.3781], ["Ga", 0.1667, 0.3333, 0.3781], ["Ga", 0.3333, 0.6667, 0.3781], ["Ga", 0.3333, 0.1667, 0.3781], ["Ga", 0.5, 0.5, 0.3781], ["Ga", 0.6667, 0.8333, 0.3781], ["Ga", 0.5, 0.0, 0.3781], ["Ga", 0.6667, 0.3333, 0.3781], ["Ga", 0.8333, 0.6667, 0.3781], ["Ga", 0.8333, 0.1667, 0.3781], ["N", 0.1667, 0.6667, 0.3644], ["N", 0.3333, 1.0, 0.3644], ["N", 0.1667, 0.1667, 0.3644], ["N", 0.3333, 0.5, 0.3644], ["N", 0.5, 0.8333, 0.3644], ["N", 0.5, 0.3333, 0.3644], ["N", 0.6667, 0.6667, 0.3644], ["N", 0.8333, 1.0, 0.3644], ["N", 0.6667, 0.1667, 0.3644], ["N", 0.8333, 0.5, 0.3644], ["N", 0.0, 0.8333, 0.3644], ["N", 1.0, 0.3333, 0.3644], ["H", 0.3333, 1.0, 0.3426], ["H", 0.1667, 0.1667, 0.3426], ["H", 0.3333, 0.5, 0.3426], ["H", 0.5, 0.8333, 0.3426], ["H", 0.6667, 0.6667, 0.3426], ["H", 0.6667, 0.1667, 0.3426], ["H", 0.8333, 0.5, 0.3426], ["H", 0.0, 0.8333, 0.3426], ["H", 1.0, 0.3333, 0.3426], ["Ga", 0.9976, 0.4992, 0.0018], ["Ga", 0.1681, 0.8327, 0.9997], ["Ga", 1.0, 0.0016, 0.0007], ["Ga", 0.1685, 0.3345, 0.9997], ["Ga", 0.336, 0.6677, 0.9997], ["Ga", 0.332, 0.1647, 0.9983], ["Ga", 0.4997, 0.5014, 0.001], ["Ga", 0.6684, 0.8336, 0.9992], ["Ga", 0.499, 0.9998, 0.0008], ["Ga", 0.6662, 0.3307, 0.0013], ["Ga", 0.8304, 0.6635, 0.0002], ["Ga", 0.8326, 0.1641, 0.0016], ["N", 0.1655, 0.6661, 0.0138], ["N", 0.333, 0.0001, 0.0137], ["N", 0.168, 0.1668, 0.0135], ["N", 0.3335, 0.5002, 0.0144], ["N", 0.5027, 0.8354, 0.0133], ["N", 0.4987, 0.3313, 0.0126], ["N", 0.6682, 0.6679, 0.0143], ["N", 0.8335, 0.9991, 0.0145], ["N", 0.6659, 0.165, 0.0145], ["N", 0.831, 0.4987, 0.0144], ["N", 0.9991, 0.8319, 0.0122], ["N", 0.9989, 0.3323, 0.0137], ["Ga", 0.1671, 0.6671, 0.0555], ["Ga", 0.3334, 0.0004, 0.0554], ["Ga", 0.1674, 0.1671, 0.0553], ["Ga", 0.3333, 0.5001, 0.0556], ["Ga", 0.5007, 0.8335, 0.0553], ["Ga", 0.4993, 0.3328, 0.0552], ["Ga", 0.667, 0.6672, 0.0557], ["Ga", 0.8331, 0.9994, 0.0558], ["Ga", 0.6665, 0.1662, 0.056], ["Ga", 0.8331, 0.5, 0.056], ["Ga", 0.0, 0.8331, 0.0551], ["Ga", 0.0003, 0.3331, 0.0557], ["N", 0.0, 0.5, 0.0693], ["N", 0.1667, 0.8333, 0.0693], ["N", 0.0, 0.0, 0.0693], ["N", 0.1667, 0.3333, 0.0693], ["N", 0.3333, 0.6667, 0.0693], ["N", 0.3333, 0.1667, 0.0693], ["N", 0.5, 0.5, 0.0693], ["N", 0.6667, 0.8333, 0.0693], ["N", 0.5, 0.0, 0.0693], ["N", 0.6667, 0.3333, 0.0693], ["N", 0.8333, 0.6667, 0.0693], ["N", 0.8333, 0.1667, 0.0693], ["Ga", 0.0, 0.5, 0.1111], ["Ga", 0.1667, 0.8333, 0.1111], ["Ga", 0.0, 0.0, 0.1111], ["Ga", 0.1667, 0.3333, 0.1111], ["Ga", 0.3333, 0.6667, 0.1111], ["Ga", 0.3333, 0.1667, 0.1111], ["Ga", 0.5, 0.5, 0.1111], ["Ga", 0.6667, 0.8333, 0.1111], ["Ga", 0.5, 0.0, 0.1111], ["Ga", 0.6667, 0.3333, 0.1111], ["Ga", 0.8333, 0.6667, 0.1111], ["Ga", 0.8333, 0.1667, 0.1111], ["N", 0.1667, 0.6667, 0.1248], ["N", 0.3333, 1.0, 0.1248], ["N", 0.1667, 0.1667, 0.1248], ["N", 0.3333, 0.5, 0.1248], ["N", 0.5, 0.8333, 0.1248], ["N", 0.5, 0.3333, 0.1248], ["N", 0.6667, 0.6667, 0.1248], ["N", 0.8333, 1.0, 0.1248], ["N", 0.6667, 0.1667, 0.1248], ["N", 0.8333, 0.5, 0.1248], ["N", 0.0, 0.8333, 0.1248], ["N", 1.0, 0.3333, 0.1248], ["Ga", 0.1667, 0.6667, 0.1667], ["Ga", 0.3333, 1.0, 0.1667], ["Ga", 0.1667, 0.1667, 0.1667], ["Ga", 0.3333, 0.5, 0.1667], ["Ga", 0.5, 0.8333, 0.1667], ["Ga", 0.5, 0.3333, 0.1667], ["Ga", 0.6667, 0.6667, 0.1667], ["Ga", 0.8333, 1.0, 0.1667], ["Ga", 0.6667, 0.1667, 0.1667], ["Ga", 0.8333, 0.5, 0.1667], ["Ga", 0.0, 0.8333, 0.1667], ["Ga", 1.0, 0.3333, 0.1667], ["N", 0.0, 0.5, 0.1804], ["N", 0.1667, 0.8333, 0.1804], ["N", 0.0, 0.0, 0.1804], ["N", 0.1667, 0.3333, 0.1804], ["N", 0.3333, 0.6667, 0.1804], ["N", 0.3333, 0.1667, 0.1804], ["N", 0.5, 0.5, 0.1804], ["N", 0.6667, 0.8333, 0.1804], ["N", 0.5, 0.0, 0.1804], ["N", 0.6667, 0.3333, 0.1804], ["N", 0.8333, 0.6667, 0.1804], ["N", 0.8333, 0.1667, 0.1804], ["Ga", 0.0, 0.5, 0.2223], ["Ga", 0.1667, 0.8333, 0.2223], ["Ga", 0.0, 0.0, 0.2223], ["Ga", 0.1667, 0.3333, 0.2223], ["Ga", 0.3333, 0.6667, 0.2223], ["Ga", 0.3333, 0.1667, 0.2223], ["Ga", 0.5, 0.5, 0.2223], ["Ga", 0.6667, 0.8333, 0.2223], ["Ga", 0.5, 0.0, 0.2223], ["Ga", 0.6667, 0.3333, 0.2223], ["Ga", 0.8333, 0.6667, 0.2223], ["Ga", 0.8333, 0.1667, 0.2223], ["N", 0.1667, 0.6667, 0.236], ["N", 0.3333, 1.0, 0.236], ["N", 0.1667, 0.1667, 0.236], ["N", 0.3333, 0.5, 0.236], ["N", 0.5, 0.8333, 0.236], ["N", 0.5, 0.3333, 0.236], ["N", 0.6667, 0.6667, 0.236], ["N", 0.8333, 1.0, 0.236], ["N", 0.6667, 0.1667, 0.236], ["N", 0.8333, 0.5, 0.236], ["N", 0.0, 0.8333, 0.236], ["N", 1.0, 0.3333, 0.236], ["H", 0.3333, 1.0, 0.2578], ["H", 0.1667, 0.1667, 0.2578], ["H", 0.3333, 0.5, 0.2578], ["H", 0.5, 0.8333, 0.2578], ["H", 0.6667, 0.6667, 0.2578], ["H", 0.6667, 0.1667, 0.2578], ["H", 0.8333, 0.5, 0.2578], ["H", 0.0, 0.8333, 0.2578], ["H", 1.0, 0.3333, 0.2578], ["N", 0.5008, 0.4926, 0.6427], ["O", 0.4906, 0.8245, 0.6834], ["O", 0.4289, 0.8778, 0.7428], ["O", 0.0684, 0.7173, 0.861], ["O", 0.7985, 0.1312, 0.9617], ["O", 0.475, 0.5831, 0.8056], ["Ta", 0.9634, 0.7606, 0.83], ["O", 0.5964, 0.8855, 0.8241], ["O", 0.1556, 0.9716, 0.7482], ["O", 0.2068, 0.5971, 0.9104], ["O", 0.6949, 0.3191, 0.9615], ["O", 0.269, 0.9701, 0.695], ["Ta", 0.3071, 0.9894, 0.934], ["O", 0.9817, 0.8723, 0.6919], ["O", 0.9646, 0.6078, 0.9089], ["Mg", 0.4166, 0.4622, 0.7724], ["Ta", 0.3875, 0.8915, 0.705], ["O", 0.378, 0.5766, 0.748], ["Mg", 0.1759, 0.1975, 0.94], ["Ta", 0.6565, 0.2851, 0.7063], ["O", 0.1792, 0.8605, 0.6396], ["O", 0.2181, 0.7102, 0.7147], ["O", 0.1651, 0.9869, 0.9083], ["Ta", 0.848, 0.9802, 0.935], ["O", 0.9857, 0.4973, 0.9611], ["Ta", 0.2923, 0.1575, 0.7389], ["O", 0.792, 0.2512, 0.682], ["Ta", 0.6105, 0.3112, 0.773], ["Ta", 0.3775, 0.3375, 0.671], ["N", 0.6973, 0.8356, 0.9591], ["N", 0.5383, 0.3263, 0.8608], ["O", 0.8076, 0.3198, 0.9153], ["N", 0.7473, 0.2306, 0.8566], ["Ta", 0.1021, 0.0945, 0.8794], ["O", 0.8371, 0.163, 0.6394], ["Ta", 0.6871, 0.34, 0.8367], ["O", 0.1657, 0.3413, 0.961], ["O", 0.0215, 0.3978, 0.8724], ["Ta", 0.4944, 0.3204, 0.8984], ["N", 0.8113, 0.7884, 0.8184], ["O", 0.9088, 0.0949, 0.8573], ["N", 0.9988, 0.9811, 0.6422], ["Ta", 0.2951, 0.6782, 0.7545], ["O", 0.683, 0.3769, 0.6372], ["Mg", 0.162, 0.5019, 0.947], ["O", 0.9729, 0.0966, 0.7998], ["Ta", 0.6687, 0.1563, 0.9382], ["O", 0.1083, 0.939, 0.8107], ["Ta", 0.4353, 0.717, 0.8236], ["O", 0.5213, 0.6719, 0.9132], ["Ta", 0.652, 0.612, 0.826], ["O", 0.298, 0.2541, 0.9], ["N", 0.488, 0.2123, 0.7406], ["O", 0.8094, 0.4874, 0.6907], ["Ta", 0.6736, 0.0519, 0.6689], ["O", 0.5761, 0.6541, 0.8552], ["O", 0.3158, 0.1508, 0.9585], ["Mg", 0.9952, 0.7934, 0.8974], ["O", 0.5982, 0.4678, 0.7815], ["O", 0.0934, 0.5242, 0.7599], ["Ta", 0.8682, 0.2074, 0.8805], ["O", 0.3651, 0.8895, 0.9127], ["O", 0.7811, 0.974, 0.6831], ["O", 0.6616, 0.8175, 0.6392], ["N", 0.8269, 0.6843, 0.6406], ["O", 0.5234, 0.5296, 0.9624], ["Ta", 0.9901, 0.3438, 0.6591], ["Ta", 0.6445, 0.6599, 0.936], ["O", 0.2882, 0.6499, 0.8539], ["O", 0.1405, 0.3284, 0.6425], ["O", 0.0017, 0.6656, 0.7994], ["O", 0.1909, 0.8572, 0.9603], ["O", 0.5479, 0.2142, 0.8075], ["O", 0.5084, 0.1712, 0.9157], ["O", 0.7619, 0.3579, 0.7432], ["Ta", 0.938, 0.5353, 0.7698], ["O", 0.3253, 0.6656, 0.9618], ["Mg", 0.016, 0.5701, 0.7056], ["O", 0.6527, 0.4855, 0.9164], ["Mg", 0.397, 0.7404, 0.9244], ["N", 0.3053, 0.1677, 0.6451], ["O", 0.8375, 0.8213, 0.9162], ["Ta", 0.1662, 0.9896, 0.6616], ["N", 0.9398, 0.6479, 0.7392], ["O", 0.362, 0.6541, 0.6382], ["O", 0.3668, 0.4991, 0.6875], ["O", 0.7309, 0.0576, 0.9107], ["Mg", 0.8021, 0.9726, 0.823], ["Ta", 0.1433, 0.1206, 0.8049], ["O", 0.7948, 0.3892, 0.7955], ["O", 0.1862, 0.1893, 0.8432], ["Ta", 0.7004, 0.5174, 0.6619], ["Ta", 0.8291, 0.8465, 0.6622], ["O", 0.816, 0.6254, 0.96], ["O", 0.0542, 0.4249, 0.6935], ["N", 0.5366, 0.3491, 0.6886], ["N", 0.3288, 0.7262, 0.7936], ["O", 0.85, 0.8563, 0.7499], ["O", 0.001, 0.9092, 0.8641], ["N", 0.7869, 0.5509, 0.8392], ["O", 0.5479, 0.0141, 0.6387], ["N", 0.0078, 0.1369, 0.9083], ["Ta", 0.1284, 0.5921, 0.8757], ["Ta", 0.8441, 0.4954, 0.937], ["O", 0.9975, 0.028, 0.961], ["O", 0.669, 0.6732, 0.6832], ["O", 0.2507, 0.2161, 0.7043], ["O", 0.9936, 0.487, 0.6386], ["Ta", 0.9767, 0.8346, 0.7326], ["Ta", 0.485, 0.6527, 0.6649], ["N", 0.2735, 0.2432, 0.7733], ["O", 0.5021, 0.0298, 0.9603], ["N", 0.5609, 0.0828, 0.699]]}, "structure_after_r2scan": {"lattice_angstrom": [[9.567, 5.524, 0.0], [-9.567, 5.524, 0.0], [0.0, 0.0, 46.733]], "sites_fractional": [["Ga", 0.998, 0.5004, 0.599], ["Ga", 0.1682, 0.8358, 0.6], ["Ga", 0.0001, 0.9995, 0.6016], ["Ga", 0.1634, 0.3317, 0.602], ["Ga", 0.3352, 0.6649, 0.5997], ["Ga", 0.3314, 0.1682, 0.603], ["Ga", 0.4995, 0.4978, 0.6014], ["Ga", 0.6635, 0.8293, 0.5993], ["Ga", 0.504, 0.0017, 0.6004], ["Ga", 0.6683, 0.3371, 0.5988], ["Ga", 0.8352, 0.6697, 0.6006], ["Ga", 0.8311, 0.1639, 0.5995], ["N", 0.1685, 0.6683, 0.5876], ["N", 0.3367, 0.0037, 0.5879], ["N", 0.1652, 0.167, 0.5876], ["N", 0.3309, 0.4953, 0.587], ["N", 0.4995, 0.8337, 0.5862], ["N", 0.4965, 0.3305, 0.587], ["N", 0.6645, 0.6636, 0.5862], ["N", 0.8324, 0.9974, 0.5869], ["N", 0.6682, 0.1697, 0.5863], ["N", 0.8356, 0.5044, 0.5857], ["N", 0.0025, 0.8351, 0.5864], ["N", 0.9988, 0.3323, 0.5866], ["Ga", 0.1671, 0.6673, 0.5451], ["Ga", 0.3343, 0.0015, 0.5456], ["Ga", 0.1666, 0.1669, 0.5457], ["Ga", 0.333, 0.4985, 0.5453], ["Ga", 0.5002, 0.8336, 0.5447], ["Ga", 0.4986, 0.3327, 0.5453], ["Ga", 0.6662, 0.6657, 0.5449], ["Ga", 0.8337, 0.9995, 0.545], ["Ga", 0.667, 0.1672, 0.5447], ["Ga", 0.8337, 0.5012, 0.5445], ["Ga", 0.9999, 0.8336, 0.545], ["Ga", 0.0004, 0.333, 0.5449], ["N", 0.0, 0.5, 0.5311], ["N", 0.1667, 0.8333, 0.5311], ["N", 0.0, 0.0, 0.5311], ["N", 0.1667, 0.3333, 0.5311], ["N", 0.3333, 0.6667, 0.5311], ["N", 0.3333, 0.1667, 0.5311], ["N", 0.5, 0.5, 0.5311], ["N", 0.6667, 0.8333, 0.5311], ["N", 0.5, 0.0, 0.5311], ["N", 0.6667, 0.3333, 0.5311], ["N", 0.8333, 0.6667, 0.5311], ["N", 0.8333, 0.1667, 0.5311], ["Ga", 0.0, 0.5, 0.4892], ["Ga", 0.1667, 0.8333, 0.4892], ["Ga", 0.0, 0.0, 0.4892], ["Ga", 0.1667, 0.3333, 0.4892], ["Ga", 0.3333, 0.6667, 0.4892], ["Ga", 0.3333, 0.1667, 0.4892], ["Ga", 0.5, 0.5, 0.4892], ["Ga", 0.6667, 0.8333, 0.4892], ["Ga", 0.5, 0.0, 0.4892], ["Ga", 0.6667, 0.3333, 0.4892], ["Ga", 0.8333, 0.6667, 0.4892], ["Ga", 0.8333, 0.1667, 0.4892], ["N", 0.1667, 0.6667, 0.4755], ["N", 0.3333, 1.0, 0.4755], ["N", 0.1667, 0.1667, 0.4755], ["N", 0.3333, 0.5, 0.4755], ["N", 0.5, 0.8333, 0.4755], ["N", 0.5, 0.3333, 0.4755], ["N", 0.6667, 0.6667, 0.4755], ["N", 0.8333, 1.0, 0.4755], ["N", 0.6667, 0.1667, 0.4755], ["N", 0.8333, 0.5, 0.4755], ["N", 0.0, 0.8333, 0.4755], ["N", 1.0, 0.3333, 0.4755], ["Ga", 0.1667, 0.6667, 0.4337], ["Ga", 0.3333, 1.0, 0.4337], ["Ga", 0.1667, 0.1667, 0.4337], ["Ga", 0.3333, 0.5, 0.4337], ["Ga", 0.5, 0.8333, 0.4337], ["Ga", 0.5, 0.3333, 0.4337], ["Ga", 0.6667, 0.6667, 0.4337], ["Ga", 0.8333, 1.0, 0.4337], ["Ga", 0.6667, 0.1667, 0.4337], ["Ga", 0.8333, 0.5, 0.4337], ["Ga", 0.0, 0.8333, 0.4337], ["Ga", 1.0, 0.3333, 0.4337], ["N", 0.0, 0.5, 0.42], ["N", 0.1667, 0.8333, 0.42], ["N", 0.0, 0.0, 0.42], ["N", 0.1667, 0.3333, 0.42], ["N", 0.3333, 0.6667, 0.42], ["N", 0.3333, 0.1667, 0.42], ["N", 0.5, 0.5, 0.42], ["N", 0.6667, 0.8333, 0.42], ["N", 0.5, 0.0, 0.42], ["N", 0.6667, 0.3333, 0.42], ["N", 0.8333, 0.6667, 0.42], ["N", 0.8333, 0.1667, 0.42], ["Ga", 0.0, 0.5, 0.3781], ["Ga", 0.1667, 0.8333, 0.3781], ["Ga", 0.0, 0.0, 0.3781], ["Ga", 0.1667, 0.3333, 0.3781], ["Ga", 0.3333, 0.6667, 0.3781], ["Ga", 0.3333, 0.1667, 0.3781], ["Ga", 0.5, 0.5, 0.3781], ["Ga", 0.6667, 0.8333, 0.3781], ["Ga", 0.5, 0.0, 0.3781], ["Ga", 0.6667, 0.3333, 0.3781], ["Ga", 0.8333, 0.6667, 0.3781], ["Ga", 0.8333, 0.1667, 0.3781], ["N", 0.1667, 0.6667, 0.3644], ["N", 0.3333, 1.0, 0.3644], ["N", 0.1667, 0.1667, 0.3644], ["N", 0.3333, 0.5, 0.3644], ["N", 0.5, 0.8333, 0.3644], ["N", 0.5, 0.3333, 0.3644], ["N", 0.6667, 0.6667, 0.3644], ["N", 0.8333, 1.0, 0.3644], ["N", 0.6667, 0.1667, 0.3644], ["N", 0.8333, 0.5, 0.3644], ["N", 0.0, 0.8333, 0.3644], ["N", 1.0, 0.3333, 0.3644], ["H", 0.3333, 1.0, 0.3426], ["H", 0.1667, 0.1667, 0.3426], ["H", 0.3333, 0.5, 0.3426], ["H", 0.5, 0.8333, 0.3426], ["H", 0.6667, 0.6667, 0.3426], ["H", 0.6667, 0.1667, 0.3426], ["H", 0.8333, 0.5, 0.3426], ["H", 0.0, 0.8333, 0.3426], ["H", 1.0, 0.3333, 0.3426], ["Ga", 0.9981, 0.4999, 0.0018], ["Ga", 0.1687, 0.833, 0.9997], ["Ga", 0.0, 0.0027, 0.9999], ["Ga", 0.1684, 0.3349, 0.9994], ["Ga", 0.3366, 0.6681, 0.9992], ["Ga", 0.3323, 0.1646, 0.9982], ["Ga", 0.5003, 0.5014, 0.0008], ["Ga", 0.669, 0.8341, 0.9984], ["Ga", 0.4995, 0.0011, 0.0008], ["Ga", 0.6671, 0.3314, 0.0014], ["Ga", 0.8311, 0.6642, 0.0002], ["Ga", 0.8324, 0.164, 0.0011], ["N", 0.1666, 0.6667, 0.0137], ["N", 0.3333, 0.0004, 0.0139], ["N", 0.168, 0.1671, 0.0132], ["N", 0.3341, 0.5004, 0.0142], ["N", 0.5033, 0.836, 0.0129], ["N", 0.4992, 0.3313, 0.0127], ["N", 0.6686, 0.6686, 0.0141], ["N", 0.8339, 0.9993, 0.0141], ["N", 0.6668, 0.1656, 0.0145], ["N", 0.8319, 0.4995, 0.0145], ["N", 0.9999, 0.8335, 0.012], ["N", 0.9987, 0.3323, 0.0135], ["Ga", 0.1673, 0.6671, 0.0554], ["Ga", 0.3334, 0.0005, 0.0554], ["Ga", 0.1672, 0.1671, 0.0551], ["Ga", 0.3332, 0.5001, 0.0554], ["Ga", 0.5007, 0.8335, 0.055], ["Ga", 0.4993, 0.3327, 0.0551], ["Ga", 0.667, 0.6674, 0.0555], ["Ga", 0.8331, 0.9993, 0.0556], ["Ga", 0.6666, 0.1663, 0.056], ["Ga", 0.8331, 0.5002, 0.056], ["Ga", 0.0001, 0.8335, 0.0549], ["Ga", 0.0001, 0.3329, 0.0555], ["N", 0.0, 0.5, 0.0693], ["N", 0.1667, 0.8333, 0.0693], ["N", 0.0, 0.0, 0.0693], ["N", 0.1667, 0.3333, 0.0693], ["N", 0.3333, 0.6667, 0.0693], ["N", 0.3333, 0.1667, 0.0693], ["N", 0.5, 0.5, 0.0693], ["N", 0.6667, 0.8333, 0.0693], ["N", 0.5, 0.0, 0.0693], ["N", 0.6667, 0.3333, 0.0693], ["N", 0.8333, 0.6667, 0.0693], ["N", 0.8333, 0.1667, 0.0693], ["Ga", 0.0, 0.5, 0.1111], ["Ga", 0.1667, 0.8333, 0.1111], ["Ga", 0.0, 0.0, 0.1111], ["Ga", 0.1667, 0.3333, 0.1111], ["Ga", 0.3333, 0.6667, 0.1111], ["Ga", 0.3333, 0.1667, 0.1111], ["Ga", 0.5, 0.5, 0.1111], ["Ga", 0.6667, 0.8333, 0.1111], ["Ga", 0.5, 0.0, 0.1111], ["Ga", 0.6667, 0.3333, 0.1111], ["Ga", 0.8333, 0.6667, 0.1111], ["Ga", 0.8333, 0.1667, 0.1111], ["N", 0.1667, 0.6667, 0.1248], ["N", 0.3333, 1.0, 0.1248], ["N", 0.1667, 0.1667, 0.1248], ["N", 0.3333, 0.5, 0.1248], ["N", 0.5, 0.8333, 0.1248], ["N", 0.5, 0.3333, 0.1248], ["N", 0.6667, 0.6667, 0.1248], ["N", 0.8333, 1.0, 0.1248], ["N", 0.6667, 0.1667, 0.1248], ["N", 0.8333, 0.5, 0.1248], ["N", 0.0, 0.8333, 0.1248], ["N", 1.0, 0.3333, 0.1248], ["Ga", 0.1667, 0.6667, 0.1667], ["Ga", 0.3333, 1.0, 0.1667], ["Ga", 0.1667, 0.1667, 0.1667], ["Ga", 0.3333, 0.5, 0.1667], ["Ga", 0.5, 0.8333, 0.1667], ["Ga", 0.5, 0.3333, 0.1667], ["Ga", 0.6667, 0.6667, 0.1667], ["Ga", 0.8333, 1.0, 0.1667], ["Ga", 0.6667, 0.1667, 0.1667], ["Ga", 0.8333, 0.5, 0.1667], ["Ga", 0.0, 0.8333, 0.1667], ["Ga", 1.0, 0.3333, 0.1667], ["N", 0.0, 0.5, 0.1804], ["N", 0.1667, 0.8333, 0.1804], ["N", 0.0, 0.0, 0.1804], ["N", 0.1667, 0.3333, 0.1804], ["N", 0.3333, 0.6667, 0.1804], ["N", 0.3333, 0.1667, 0.1804], ["N", 0.5, 0.5, 0.1804], ["N", 0.6667, 0.8333, 0.1804], ["N", 0.5, 0.0, 0.1804], ["N", 0.6667, 0.3333, 0.1804], ["N", 0.8333, 0.6667, 0.1804], ["N", 0.8333, 0.1667, 0.1804], ["Ga", 0.0, 0.5, 0.2223], ["Ga", 0.1667, 0.8333, 0.2223], ["Ga", 0.0, 0.0, 0.2223], ["Ga", 0.1667, 0.3333, 0.2223], ["Ga", 0.3333, 0.6667, 0.2223], ["Ga", 0.3333, 0.1667, 0.2223], ["Ga", 0.5, 0.5, 0.2223], ["Ga", 0.6667, 0.8333, 0.2223], ["Ga", 0.5, 0.0, 0.2223], ["Ga", 0.6667, 0.3333, 0.2223], ["Ga", 0.8333, 0.6667, 0.2223], ["Ga", 0.8333, 0.1667, 0.2223], ["N", 0.1667, 0.6667, 0.236], ["N", 0.3333, 1.0, 0.236], ["N", 0.1667, 0.1667, 0.236], ["N", 0.3333, 0.5, 0.236], ["N", 0.5, 0.8333, 0.236], ["N", 0.5, 0.3333, 0.236], ["N", 0.6667, 0.6667, 0.236], ["N", 0.8333, 1.0, 0.236], ["N", 0.6667, 0.1667, 0.236], ["N", 0.8333, 0.5, 0.236], ["N", 0.0, 0.8333, 0.236], ["N", 1.0, 0.3333, 0.236], ["H", 0.3333, 1.0, 0.2578], ["H", 0.1667, 0.1667, 0.2578], ["H", 0.3333, 0.5, 0.2578], ["H", 0.5, 0.8333, 0.2578], ["H", 0.6667, 0.6667, 0.2578], ["H", 0.6667, 0.1667, 0.2578], ["H", 0.8333, 0.5, 0.2578], ["H", 0.0, 0.8333, 0.2578], ["H", 1.0, 0.3333, 0.2578], ["N", 0.5, 0.492, 0.6426], ["O", 0.4868, 0.8229, 0.6841], ["O", 0.4188, 0.8721, 0.7433], ["O", 0.0547, 0.7084, 0.8603], ["O", 0.798, 0.1306, 0.9613], ["O", 0.462, 0.5824, 0.8045], ["Ta", 0.9571, 0.7592, 0.8292], ["O", 0.5829, 0.8874, 0.8185], ["O", 0.1445, 0.9717, 0.7493], ["O", 0.2044, 0.5902, 0.9095], ["O", 0.6971, 0.3221, 0.9619], ["O", 0.2664, 0.9764, 0.6966], ["Ta", 0.3143, 0.9862, 0.9348], ["O", 0.977, 0.87, 0.6921], ["O", 0.9705, 0.6099, 0.9093], ["Mg", 0.4044, 0.4606, 0.7717], ["Ta", 0.3835, 0.8916, 0.7056], ["O", 0.3613, 0.5712, 0.7469], ["Mg", 0.1755, 0.1954, 0.9404], ["Ta", 0.6503, 0.2841, 0.7069], ["O", 0.1799, 0.8653, 0.6399], ["O", 0.2086, 0.7122, 0.7139], ["O", 0.1732, 0.981, 0.9077], ["Ta", 0.8464, 0.9805, 0.9337], ["O", 0.9878, 0.4992, 0.9614], ["Ta", 0.2863, 0.1527, 0.7379], ["O", 0.7854, 0.2486, 0.6825], ["Ta", 0.5933, 0.3086, 0.7743], ["Ta", 0.3737, 0.3379, 0.6707], ["N", 0.6959, 0.835, 0.9581], ["N", 0.5213, 0.3307, 0.8626], ["O", 0.8086, 0.3237, 0.916], ["N", 0.7333, 0.2465, 0.8587], ["Ta", 0.1209, 0.0928, 0.8801], ["O", 0.8332, 0.1635, 0.6395], ["Ta", 0.6691, 0.3448, 0.8376], ["O", 0.1627, 0.3394, 0.9606], ["O", 0.0182, 0.3931, 0.8704], ["Ta", 0.495, 0.326, 0.9006], ["N", 0.8088, 0.7924, 0.8161], ["O", 0.8618, 0.0887, 0.8519], ["N", 0.9965, 0.9803, 0.6424], ["Ta", 0.2784, 0.6718, 0.7539], ["O", 0.6832, 0.379, 0.6368], ["Mg", 0.1604, 0.5012, 0.9466], ["O", 0.9728, 0.0943, 0.7972], ["Ta", 0.6704, 0.1603, 0.9377], ["O", 0.104, 0.934, 0.8102], ["Ta", 0.4254, 0.7185, 0.8226], ["O", 0.5188, 0.6571, 0.9125], ["Ta", 0.6444, 0.6217, 0.8242], ["O", 0.2971, 0.2542, 0.9023], ["N", 0.4831, 0.209, 0.7402], ["O", 0.8021, 0.4824, 0.6914], ["Ta", 0.6695, 0.0504, 0.669], ["O", 0.5669, 0.6708, 0.8525], ["O", 0.3148, 0.1475, 0.9586], ["Mg", 0.9917, 0.7904, 0.8962], ["O", 0.5898, 0.4718, 0.781], ["O", 0.0751, 0.5169, 0.7579], ["Ta", 0.8557, 0.2042, 0.8777], ["O", 0.3743, 0.888, 0.9137], ["O", 0.7791, 0.9735, 0.683], ["O", 0.66, 0.8167, 0.6393], ["N", 0.8226, 0.6827, 0.6406], ["O", 0.5253, 0.5245, 0.9623], ["Ta", 0.986, 0.3426, 0.6594], ["Ta", 0.6464, 0.6581, 0.9362], ["O", 0.2814, 0.6551, 0.8536], ["O", 0.1369, 0.3281, 0.6422], ["O", 0.9874, 0.658, 0.7993], ["O", 0.1944, 0.8538, 0.9605], ["O", 0.5266, 0.2153, 0.8092], ["O", 0.5105, 0.1724, 0.9154], ["O", 0.7506, 0.3585, 0.7447], ["Ta", 0.9205, 0.5267, 0.7693], ["O", 0.3271, 0.6617, 0.9612], ["Mg", 0.0087, 0.5662, 0.7065], ["O", 0.6643, 0.4908, 0.9165], ["Mg", 0.3959, 0.7296, 0.9231], ["N", 0.302, 0.168, 0.6446], ["O", 0.8345, 0.8184, 0.9156], ["Ta", 0.1657, 0.9927, 0.6622], ["N", 0.9288, 0.6466, 0.7398], ["O", 0.3631, 0.6552, 0.638], ["O", 0.3648, 0.4997, 0.6872], ["O", 0.7316, 0.0604, 0.9103], ["Mg", 0.7887, 0.9703, 0.8175], ["Ta", 0.1404, 0.1164, 0.8039], ["O", 0.7759, 0.3842, 0.7967], ["O", 0.1792, 0.183, 0.8427], ["Ta", 0.6963, 0.5155, 0.6619], ["Ta", 0.8283, 0.8463, 0.663], ["O", 0.8191, 0.6292, 0.9603], ["O", 0.0485, 0.4227, 0.6938], ["N", 0.5314, 0.346, 0.6881], ["N", 0.3071, 0.7135, 0.7932], ["O", 0.8358, 0.8542, 0.7485], ["O", 0.0026, 0.9121, 0.8638], ["N", 0.7702, 0.5561, 0.8393], ["O", 0.5451, 0.0128, 0.6387], ["N", 0.0035, 0.1234, 0.9045], ["Ta", 0.1205, 0.5865, 0.8754], ["Ta", 0.8466, 0.4982, 0.9372], ["O", 0.9962, 0.0305, 0.96], ["O", 0.6658, 0.6715, 0.6833], ["O", 0.2439, 0.2143, 0.7035], ["O", 0.9912, 0.4859, 0.6387], ["Ta", 0.967, 0.834, 0.7331], ["Ta", 0.4844, 0.6551, 0.6652], ["N", 0.2732, 0.2408, 0.7725], ["O", 0.503, 0.0345, 0.9607], ["N", 0.5554, 0.0806, 0.6988]]}, "definitions": "The barrier for holes is the channel's valence edge less the insulator's, and that for electrons is the insulator's conduction edge less the channel's. By our own rule, the glass's valence edge passes over one filled level for every 20 anions, which in oxides usually puts it 0.2 to 0.7 eV under the highest, and with nitrogen can put it further. Its conduction edge passes over up to as many empty levels that are spread over fewer than ten atoms.", "run_times": ["r²SCAN and HSE06 on the channel's crystal (4 atoms): 11 s on 16 vCPUs (Intel Xeon).", "melt, quench and vibrations of the glass with PET-MAD, 6 runs (105 atoms): 1,422 to 2,024 s each on 4 vCPUs (AMD EPYC).", "r²SCAN relaxation of the glass in the DFT code, 6 runs (105 atoms): 217 to 990 s each on 16 vCPUs (Intel Xeon).", "levels of the glass in the DFT code, once with HSE06 and twice with dielectric-dependent PBE0, 6 runs (105 atoms): 327 to 1,261 s each on 16 vCPUs (Intel Xeon).", "melt and quench of the insulator on the channel with PET-MAD, 10 runs (281 atoms): 540 to 1,543 s each on 16 vCPUs (AMD EPYC, Intel Xeon).", "r²SCAN relaxation of the stack in the DFT code, 10 runs (371 atoms): 435 to 1,227 s each on 16 vCPUs (Intel Xeon)."]}